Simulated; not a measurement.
{"guest": "P", "face": "Pt(111)", "about": "P in place of Pt, from the face inwards. That bears on whether it gathers at the face of a growing film of Pt, or is buried in it.", "method": "Plane-wave PAW DFT in VASP 6.6.1, with its usual datasets at 450 eV. rev-vdW-DF2 made the structures, from the proposals of the learned potential PET-MAD. RPBE, BEEF-vdW and r²SCAN+rVV10 are single points on those, with all lengths scaled to each one's own lattice. The face is an ideal one, in a small cell with no other defect, and energies are electronic unless they say otherwise. The slab is Pt42, 11.4 Å thick with its lowest 14 atoms held, in a cell of 0.47 nm² by 24.9 Å. Its k-mesh is 3×3 for structures and 5×5 for energies, which are extrapolated from a Gaussian smearing of 0.2 eV, and have a dipole correction. The slab's runs have no spin, and each state was tested for a magnet from one start in rev-vdW-DF2. Against rev-vdW-DF2's, lengths are +1.0% in RPBE, +1.1% in BEEF-vdW, -0.4% in r²SCAN+rVV10. The guest is counted from PH3 less 3/2 H2, in the gas, and the atom that it replaces from solid Pt.", "search": "One Pt atom was replaced in each of 3 of its planes. At each site, PET-MAD relaxed 32 starts up to 1.5 Å off the site, and DFT the lowest one or two that stayed within 2.4 Å of it and left the other atoms on theirs. Any structure in which whole planes of the film had slid was set aside, even if lower, since these values are for the unfaulted film. The guest may be lower between the atoms, on top of the face, or where a neighbour has filled the site, none of which is sought here, and nor is any barrier.", "known_errors": ["Our check against measurements, mostly quoted ones, had only lone atoms in pure metals, with no halogen and only two on a lattice site. It added the interstitials' zero-point energies. For the deepest H's energy against the enthalpy of solution in the bulk, in 14 cases (H), rev-vdW-DF2 was off by a mean 0.11 eV (24% of their mean size), and by 21% in the changes between them, which met our mark. The first figure is 42% in RPBE, 52% in BEEF-vdW and 23% in r²SCAN+rVV10. For the face's state against the deepest, beside the enthalpy of segregation, in 15 cases (C, S, Si and H), rev-vdW-DF2 was off by a mean 0.29 eV (23% of their mean size), and by 56% in the changes between them, which missed our mark. The first figure is 25% in RPBE, 25% in BEEF-vdW and 30% in r²SCAN+rVV10. Those on a lattice site were off by 0.70 eV (50%) and 0.75 eV (79%), against measurements that we had marked beforehand as weak.", "In random samples, the differences between a case's states and tops moved by a mean 0.01 eV (1% of their mean size) and at most 0.10 eV, in 174 cases, with two more k-points each way in rev-vdW-DF2. Lone atoms' formation energies then moved by a mean 0.01 eV (1% of their mean size) and at most 0.14 eV, in 171 cases. The Bader charges' grid wasn't tested.", "Our DFT code, a second code with its own datasets, differed on the energies between states and tops by a mean 0.02 eV (1% of their mean size) and at most 0.14 eV, in 122 cases, and in r²SCAN+rVV10 by a mean 0.02 eV (1% of their mean size) and at most 0.15 eV, in 122 cases. It didn't repeat the formation energies.", "On lattice sites, a larger slab moved those differences in rev-vdW-DF2 by a mean 0.11 eV (13% of their mean size) and at most 0.53 eV, in 18 cases, and the formation energies by a mean 0.09 eV (5% of their mean size) and at most 0.59 eV, in 20 cases.", "Between the atoms, a larger slab moved those differences in rev-vdW-DF2 by a mean 0.08 eV (4% of their mean size) and at most 0.37 eV, in 9 cases, and the formation energies by a mean 0.05 eV (4% of their mean size) and at most 0.20 eV, in 9 cases.", "With three times the starts, on the same potential, 1 of 119 states and 1 of 15 tops were new or over 0.05 eV lower."], "sites": [{"site_under_the_outermost_atoms_Å": 0.0, "the_guest_lies": "beside or over the vacancy, rather than in it", "formation_energy_eV": {"rev-vdW-DF2": -1.05, "RPBE": -0.59, "BEEF-vdW": -0.89, "r²SCAN+rVV10": -0.98, "range": "0.46 eV, 52% of their mean size", "signs": "agree"}, "energy_over_that_at_4.6_Å_eV": {"rev-vdW-DF2": -0.64, "RPBE": -0.54, "BEEF-vdW": -0.56, "r²SCAN+rVV10": -0.69, "range": "0.15 eV, 25% of their mean size", "signs": "agree"}, "in_rev-vdW-DF2": {"move_off_the_site_Å": 0.82, "height_over_the_clean_face's_outermost_atoms_Å": 0.07, "nearest_neighbours_Å": {"Pt": [2.29, 2.36, 2.42, 2.48]}, "bader_charge_e": 0.39, "largest_move_of_a_film_atom_Å": 0.32, "it_and_its_neighbours_Å": "P 0.00 0.00 0.07; Pt 2.22 0.57 0.11; Pt 0.33 0.75 -2.15; Pt -0.11 2.42 0.05; Pt 1.36 -2.07 0.03"}}, {"site_under_the_outermost_atoms_Å": 2.3, "the_guest_lies": "beside or over the vacancy, rather than in it", "formation_energy_eV": {"rev-vdW-DF2": -1.1, "RPBE": -0.95, "BEEF-vdW": -1.14, "r²SCAN+rVV10": -1.29, "range": "0.34 eV, 30% of their mean size", "signs": "agree"}, "energy_over_that_at_4.6_Å_eV": {"rev-vdW-DF2": -0.69, "RPBE": -0.91, "BEEF-vdW": -0.81, "r²SCAN+rVV10": -1.0, "range": "0.31 eV, 36% of their mean size", "signs": "agree"}, "in_rev-vdW-DF2": {"move_off_the_site_Å": 1.67, "height_over_the_clean_face's_outermost_atoms_Å": -0.96, "nearest_neighbours_Å": {"Pt": [2.17, 2.31, 2.31, 2.33, 2.33]}, "bader_charge_e": 0.75, "largest_move_of_a_film_atom_Å": 1.03, "it_and_its_neighbours_Å": "P 0.00 0.00 -0.96; Pt -0.74 -0.85 0.89; Pt 0.05 2.15 -0.13; Pt 2.15 0.32 -0.16; Pt 0.15 -1.91 -2.27; Pt -1.92 -0.08 -2.28"}}, {"site_under_the_outermost_atoms_Å": 4.6, "the_guest_lies": "in the site", "formation_energy_eV": {"rev-vdW-DF2": -0.41, "RPBE": -0.04, "BEEF-vdW": -0.33, "r²SCAN+rVV10": -0.29, "range": "0.37 eV, 138% of their mean size", "signs": "agree"}, "in_rev-vdW-DF2": {"move_off_the_site_Å": 0.68, "height_over_the_clean_face's_outermost_atoms_Å": -4.02, "nearest_neighbours_Å": {"Pt": [2.33, 2.41, 2.43, 2.49, 2.51, 2.83]}, "bader_charge_e": 0.46, "largest_move_of_a_film_atom_Å": 0.23, "it_and_its_neighbours_Å": "P 0.00 0.00 -4.02; Pt -0.91 -1.09 -2.18; Pt -0.31 1.70 -2.35; Pt 1.79 -0.13 -2.38; Pt -2.35 -0.60 -4.58; Pt -0.27 -2.43 -4.57; Pt -1.81 2.09 -4.61"}}], "run_times": ["rev-vdW-DF2 single points on a crystal at several volumes in VASP (1 atoms): 353 s on 16 vCPUs (Intel Xeon).", "RPBE single points on a crystal at several volumes in VASP (1 atoms): 21 s on 16 vCPUs (AMD EPYC).", "BEEF-vdW single points on a crystal at several volumes in VASP (1 atoms): 467 s on 16 vCPUs (AMD EPYC).", "r²SCAN+rVV10 single points on a crystal at several volumes in VASP (1 atoms): 132 s on 16 vCPUs (AMD EPYC).", "a search with the learned potential PET-MAD, 4 runs (42 atoms): 36 to 71 s each on 16 vCPUs (AMD EPYC).", "rev-vdW-DF2 relaxation of a slab in VASP, with the learned potential PET-MAD choosing the steps, 8 runs (42 atoms): 335 to 763 s each on 16 vCPUs (AMD EPYC, Intel Xeon).", "rev-vdW-DF2 single point on a slab in VASP, with Bader's charges by critic2, 5 runs (42 atoms): 375 to 571 s each on 16 vCPUs (AMD EPYC, Intel Xeon).", "RPBE, BEEF-vdW and r²SCAN+rVV10 single points on a slab in VASP, 4 runs (42 atoms): 1,610 to 3,184 s each on 16 vCPUs (AMD EPYC, Intel Xeon).", "rev-vdW-DF2 test for spin in VASP, 4 runs (42 atoms): 726 to 1,736 s each on 16 vCPUs (AMD EPYC, Intel Xeon).", "rev-vdW-DF2 relaxation of a molecule, and its single points in four functionals, in VASP, 2 runs (2 to 4 atoms): 132 to 197 s each on 16 vCPUs (AMD EPYC)."]}